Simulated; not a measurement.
{"series": "A molecule breaks one of a surface atom's bonds (the etchant: HX; the proton's relay: none; the surface: Si(100)-(2×1), with one X on each dimer atom; the site: 1; the bond: to *SiX (a dimer bond); the atom's end groups: X; the atom's bonds to the solid: 3; the dopant: P)", "what_changes": "the halogen X", "about": "These values are gathered from the members' own records, and the series may have further members that aren't given here. A pair of members is compared in the methods that have both. The methods disagree on it if two put it in opposite orders, each by more than any stated margin, and it's otherwise too close to tell if one is within that margin. Signs are counted likewise. A percentage is null where the mean size is within the margin. Agreement between methods doesn't show that they're right.", "quantities": [{"quantity": "the barrier from the lowest earlier minimum on the surface to the saddle, in eV", "methods_and_checks": ["Plane-wave PAW DFT on slabs in VASP 6.6.1, with no zero-point terms. A learned potential proposed the structures, r²SCAN+rVV10 converged them, and any other method is a single point on those. Where 17 saddles from the same search were set against experiments, mostly for small molecules on silicon and metals, r²SCAN+rVV10's energy from the gas was off by 0.38 eV on average (70% of their mean size), and too low in 16. Against seven measured activation energies of eliminations from silanes, halodisilanes and germanes in the gas, r²SCAN+rVV10 with zero-point terms was off by 0.18 eV on average (8%), and missed our mark on the changes between like reactions (0.28 eV off, or about 100% of their mean size). On those molecules ωB97M-V (7%) and CCSD(T) (5%) met our marks. The highest step of one atom's removal didn't predict the measured activation energies of eight whole etches of Si and SiO₂, and missed our mark. Three of those, all by halogens or their atoms, had a stage for which no path to a stable product was found, and the other five were off by 0.8 eV on average (about 80%). These checks, and any counts of repeated searches, are from calculations in our DFT code, another code. The quickest 26 of 28 steps that were searched afresh in both codes had the same sort of outcome, though in one a search found only a part of the path. Their r²SCAN+rVV10 barriers and other energies differed by a mean 0.018 eV (under 2%), and by at most 0.05 eV but for two reaction energies (0.13 and 0.28 eV), whose searches probably found different products. The other 2 weren't compared. RPBE has no dispersion term, so can put a state that dispersion binds, as it does a large adsorbed molecule, far too high. The methods' agreement is therefore also counted without it."], "members": [{"member": "F", "note": "Its own record lists a doubt.", "r²SCAN+rVV10": 1.55, "HSE06-D3(BJ)": 1.64, "rev-vdW-DF2": 1.44, "RPBE": 1.49}, {"member": "Cl", "note": "Its own record lists a doubt.", "r²SCAN+rVV10": 1.67, "HSE06-D3(BJ)": 1.91, "rev-vdW-DF2": 1.51, "RPBE": 2.24}], "agreement": {"margin": 0.03, "all methods but RPBE": {"on_each_member's_sign": {"agree": 2, "disagree": 0}, "on_each_pair's_order": {"agree": 1, "disagree": 0}}, "all methods": {"on_each_member's_sign": {"agree": 2, "disagree": 0}, "on_each_pair's_order": {"agree": 1, "disagree": 0}}, "HSE06-D3(BJ) against r²SCAN+rVV10": {"on_each_member's_sign": {"agree": 2, "disagree": 0}, "on_each_pair's_order": {"agree": 1, "disagree": 0}, "mean_difference": 0.165, "mean_absolute_difference_as_percent_of_the_mean_size": 10.2, "mean_absolute_difference_in_changes_between_members_as_percent_of_their_mean_size": 125.0}, "rev-vdW-DF2 against r²SCAN+rVV10": {"on_each_member's_sign": {"agree": 2, "disagree": 0}, "on_each_pair's_order": {"agree": 1, "disagree": 0}, "mean_difference": -0.135, "mean_absolute_difference_as_percent_of_the_mean_size": 8.4, "mean_absolute_difference_in_changes_between_members_as_percent_of_their_mean_size": 41.7}, "RPBE against r²SCAN+rVV10": {"on_each_member's_sign": {"agree": 2, "disagree": 0}, "on_each_pair's_order": {"agree": 1, "disagree": 0}, "mean_difference": 0.255, "mean_absolute_difference_as_percent_of_the_mean_size": 19.6, "mean_absolute_difference_in_changes_between_members_as_percent_of_their_mean_size": 525.0}}}, {"quantity": "the largest rise on the whole way from the reactants to the products, any desorption included, in eV", "methods_and_checks": ["Plane-wave PAW DFT on slabs in VASP 6.6.1, with no zero-point terms. A learned potential proposed the structures, r²SCAN+rVV10 converged them, and any other method is a single point on those. Where 17 saddles from the same search were set against experiments, mostly for small molecules on silicon and metals, r²SCAN+rVV10's energy from the gas was off by 0.38 eV on average (70% of their mean size), and too low in 16. Against seven measured activation energies of eliminations from silanes, halodisilanes and germanes in the gas, r²SCAN+rVV10 with zero-point terms was off by 0.18 eV on average (8%), and missed our mark on the changes between like reactions (0.28 eV off, or about 100% of their mean size). On those molecules ωB97M-V (7%) and CCSD(T) (5%) met our marks. The highest step of one atom's removal didn't predict the measured activation energies of eight whole etches of Si and SiO₂, and missed our mark. Three of those, all by halogens or their atoms, had a stage for which no path to a stable product was found, and the other five were off by 0.8 eV on average (about 80%). These checks, and any counts of repeated searches, are from calculations in our DFT code, another code. The quickest 26 of 28 steps that were searched afresh in both codes had the same sort of outcome, though in one a search found only a part of the path. Their r²SCAN+rVV10 barriers and other energies differed by a mean 0.018 eV (under 2%), and by at most 0.05 eV but for two reaction energies (0.13 and 0.28 eV), whose searches probably found different products. The other 2 weren't compared. RPBE has no dispersion term, so can put a state that dispersion binds, as it does a large adsorbed molecule, far too high. The methods' agreement is therefore also counted without it."], "members": [{"member": "F", "note": "Its own record lists a doubt.", "r²SCAN+rVV10": 1.55, "HSE06-D3(BJ)": 1.64, "rev-vdW-DF2": 1.44, "RPBE": 1.49}, {"member": "Cl", "note": "Its own record lists a doubt.", "r²SCAN+rVV10": 1.67, "HSE06-D3(BJ)": 1.91, "rev-vdW-DF2": 1.51, "RPBE": 2.27}], "agreement": {"margin": 0.03, "all methods but RPBE": {"on_each_member's_sign": {"agree": 2, "disagree": 0}, "on_each_pair's_order": {"agree": 1, "disagree": 0}}, "all methods": {"on_each_member's_sign": {"agree": 2, "disagree": 0}, "on_each_pair's_order": {"agree": 1, "disagree": 0}}, "HSE06-D3(BJ) against r²SCAN+rVV10": {"on_each_member's_sign": {"agree": 2, "disagree": 0}, "on_each_pair's_order": {"agree": 1, "disagree": 0}, "mean_difference": 0.165, "mean_absolute_difference_as_percent_of_the_mean_size": 10.2, "mean_absolute_difference_in_changes_between_members_as_percent_of_their_mean_size": 125.0}, "rev-vdW-DF2 against r²SCAN+rVV10": {"on_each_member's_sign": {"agree": 2, "disagree": 0}, "on_each_pair's_order": {"agree": 1, "disagree": 0}, "mean_difference": -0.135, "mean_absolute_difference_as_percent_of_the_mean_size": 8.4, "mean_absolute_difference_in_changes_between_members_as_percent_of_their_mean_size": 41.7}, "RPBE against r²SCAN+rVV10": {"on_each_member's_sign": {"agree": 2, "disagree": 0}, "on_each_pair's_order": {"agree": 1, "disagree": 0}, "mean_difference": 0.27, "mean_absolute_difference_as_percent_of_the_mean_size": 20.5, "mean_absolute_difference_in_changes_between_members_as_percent_of_their_mean_size": 550.0}}}, {"quantity": "the saddle's energy from the gas, in eV", "methods_and_checks": ["Plane-wave PAW DFT on slabs in VASP 6.6.1, with no zero-point terms. A learned potential proposed the structures, r²SCAN+rVV10 converged them, and any other method is a single point on those. Where 17 saddles from the same search were set against experiments, mostly for small molecules on silicon and metals, r²SCAN+rVV10's energy from the gas was off by 0.38 eV on average (70% of their mean size), and too low in 16. Against seven measured activation energies of eliminations from silanes, halodisilanes and germanes in the gas, r²SCAN+rVV10 with zero-point terms was off by 0.18 eV on average (8%), and missed our mark on the changes between like reactions (0.28 eV off, or about 100% of their mean size). On those molecules ωB97M-V (7%) and CCSD(T) (5%) met our marks. The highest step of one atom's removal didn't predict the measured activation energies of eight whole etches of Si and SiO₂, and missed our mark. Three of those, all by halogens or their atoms, had a stage for which no path to a stable product was found, and the other five were off by 0.8 eV on average (about 80%). These checks, and any counts of repeated searches, are from calculations in our DFT code, another code. The quickest 26 of 28 steps that were searched afresh in both codes had the same sort of outcome, though in one a search found only a part of the path. Their r²SCAN+rVV10 barriers and other energies differed by a mean 0.018 eV (under 2%), and by at most 0.05 eV but for two reaction energies (0.13 and 0.28 eV), whose searches probably found different products. The other 2 weren't compared. RPBE has no dispersion term, so can put a state that dispersion binds, as it does a large adsorbed molecule, far too high. The methods' agreement is therefore also counted without it."], "members": [{"member": "F", "note": "Its own record lists a doubt.", "r²SCAN+rVV10": 1.14, "HSE06-D3(BJ)": 1.33, "rev-vdW-DF2": 1.09, "RPBE": 1.48}, {"member": "Cl", "note": "Its own record lists a doubt.", "r²SCAN+rVV10": 1.51, "HSE06-D3(BJ)": 1.75, "rev-vdW-DF2": 1.37, "RPBE": 2.27}], "agreement": {"margin": 0.03, "all methods but RPBE": {"on_each_member's_sign": {"agree": 2, "disagree": 0}, "on_each_pair's_order": {"agree": 1, "disagree": 0}}, "all methods": {"on_each_member's_sign": {"agree": 2, "disagree": 0}, "on_each_pair's_order": {"agree": 1, "disagree": 0}}, "HSE06-D3(BJ) against r²SCAN+rVV10": {"on_each_member's_sign": {"agree": 2, "disagree": 0}, "on_each_pair's_order": {"agree": 1, "disagree": 0}, "mean_difference": 0.215, "mean_absolute_difference_as_percent_of_the_mean_size": 16.2, "mean_absolute_difference_in_changes_between_members_as_percent_of_their_mean_size": 13.5}, "rev-vdW-DF2 against r²SCAN+rVV10": {"on_each_member's_sign": {"agree": 2, "disagree": 0}, "on_each_pair's_order": {"agree": 1, "disagree": 0}, "mean_difference": -0.095, "mean_absolute_difference_as_percent_of_the_mean_size": 7.2, "mean_absolute_difference_in_changes_between_members_as_percent_of_their_mean_size": 24.3}, "RPBE against r²SCAN+rVV10": {"on_each_member's_sign": {"agree": 2, "disagree": 0}, "on_each_pair's_order": {"agree": 1, "disagree": 0}, "mean_difference": 0.55, "mean_absolute_difference_as_percent_of_the_mean_size": 41.5, "mean_absolute_difference_in_changes_between_members_as_percent_of_their_mean_size": 113.5}}}, {"quantity": "the adsorption energy, in eV", "methods_and_checks": ["Plane-wave PAW DFT on slabs in VASP 6.6.1, with no zero-point terms. A learned potential proposed the structures, r²SCAN+rVV10 converged them, and any other method is a single point on those. Where 17 saddles from the same search were set against experiments, mostly for small molecules on silicon and metals, r²SCAN+rVV10's energy from the gas was off by 0.38 eV on average (70% of their mean size), and too low in 16. Against seven measured activation energies of eliminations from silanes, halodisilanes and germanes in the gas, r²SCAN+rVV10 with zero-point terms was off by 0.18 eV on average (8%), and missed our mark on the changes between like reactions (0.28 eV off, or about 100% of their mean size). On those molecules ωB97M-V (7%) and CCSD(T) (5%) met our marks. The highest step of one atom's removal didn't predict the measured activation energies of eight whole etches of Si and SiO₂, and missed our mark. Three of those, all by halogens or their atoms, had a stage for which no path to a stable product was found, and the other five were off by 0.8 eV on average (about 80%). These checks, and any counts of repeated searches, are from calculations in our DFT code, another code. The quickest 26 of 28 steps that were searched afresh in both codes had the same sort of outcome, though in one a search found only a part of the path. Their r²SCAN+rVV10 barriers and other energies differed by a mean 0.018 eV (under 2%), and by at most 0.05 eV but for two reaction energies (0.13 and 0.28 eV), whose searches probably found different products. The other 2 weren't compared. RPBE has no dispersion term, so can put a state that dispersion binds, as it does a large adsorbed molecule, far too high. The methods' agreement is therefore also counted without it."], "members": [{"member": "F", "note": "Its own record lists a doubt.", "r²SCAN+rVV10": -0.42, "HSE06-D3(BJ)": -0.31, "rev-vdW-DF2": -0.35, "RPBE": -0.01}, {"member": "Cl", "note": "Its own record lists a doubt.", "r²SCAN+rVV10": -0.15, "HSE06-D3(BJ)": -0.16, "rev-vdW-DF2": -0.14, "RPBE": 0.04}], "agreement": {"margin": 0.03, "all methods but RPBE": {"on_each_member's_sign": {"agree": 2, "disagree": 0}, "on_each_pair's_order": {"agree": 1, "disagree": 0}}, "all methods": {"on_each_member's_sign": {"agree": 0, "disagree": 1, "too_close_to_tell": 1}, "on_each_pair's_order": {"agree": 1, "disagree": 0}}, "HSE06-D3(BJ) against r²SCAN+rVV10": {"on_each_member's_sign": {"agree": 2, "disagree": 0}, "on_each_pair's_order": {"agree": 1, "disagree": 0}, "mean_difference": 0.05, "mean_absolute_difference_as_percent_of_the_mean_size": 21.1, "mean_absolute_difference_in_changes_between_members_as_percent_of_their_mean_size": 44.4}, "rev-vdW-DF2 against r²SCAN+rVV10": {"on_each_member's_sign": {"agree": 2, "disagree": 0}, "on_each_pair's_order": {"agree": 1, "disagree": 0}, "mean_difference": 0.04, "mean_absolute_difference_as_percent_of_the_mean_size": 14.0, "mean_absolute_difference_in_changes_between_members_as_percent_of_their_mean_size": 22.2}, "RPBE against r²SCAN+rVV10": {"on_each_member's_sign": {"agree": 0, "disagree": 1, "too_close_to_tell": 1}, "on_each_pair's_order": {"agree": 1, "disagree": 0}, "mean_difference": 0.3, "mean_absolute_difference_as_percent_of_the_mean_size": 105.3, "mean_absolute_difference_in_changes_between_members_as_percent_of_their_mean_size": 81.5}}}, {"quantity": "the reaction energy, in eV", "methods_and_checks": ["Plane-wave PAW DFT on slabs in VASP 6.6.1, with no zero-point terms. A learned potential proposed the structures, r²SCAN+rVV10 converged them, and any other method is a single point on those. Where 17 saddles from the same search were set against experiments, mostly for small molecules on silicon and metals, r²SCAN+rVV10's energy from the gas was off by 0.38 eV on average (70% of their mean size), and too low in 16. Against seven measured activation energies of eliminations from silanes, halodisilanes and germanes in the gas, r²SCAN+rVV10 with zero-point terms was off by 0.18 eV on average (8%), and missed our mark on the changes between like reactions (0.28 eV off, or about 100% of their mean size). On those molecules ωB97M-V (7%) and CCSD(T) (5%) met our marks. The highest step of one atom's removal didn't predict the measured activation energies of eight whole etches of Si and SiO₂, and missed our mark. Three of those, all by halogens or their atoms, had a stage for which no path to a stable product was found, and the other five were off by 0.8 eV on average (about 80%). These checks, and any counts of repeated searches, are from calculations in our DFT code, another code. The quickest 26 of 28 steps that were searched afresh in both codes had the same sort of outcome, though in one a search found only a part of the path. Their r²SCAN+rVV10 barriers and other energies differed by a mean 0.018 eV (under 2%), and by at most 0.05 eV but for two reaction energies (0.13 and 0.28 eV), whose searches probably found different products. The other 2 weren't compared. RPBE has no dispersion term, so can put a state that dispersion binds, as it does a large adsorbed molecule, far too high. The methods' agreement is therefore also counted without it."], "members": [{"member": "F", "note": "Its own record lists a doubt.", "r²SCAN+rVV10": -1.56, "HSE06-D3(BJ)": -1.26, "rev-vdW-DF2": -1.34, "RPBE": -0.79}, {"member": "Cl", "note": "Its own record lists a doubt. It's to the lowest product found. The path's own is -0.02 eV in r²SCAN+rVV10. ", "r²SCAN+rVV10": -0.25, "HSE06-D3(BJ)": -0.22, "rev-vdW-DF2": -0.2, "RPBE": 0.78}], "agreement": {"margin": 0.03, "all methods but RPBE": {"on_each_member's_sign": {"agree": 2, "disagree": 0}, "on_each_pair's_order": {"agree": 1, "disagree": 0}}, "all methods": {"on_each_member's_sign": {"agree": 1, "disagree": 1}, "on_each_pair's_order": {"agree": 1, "disagree": 0}}, "HSE06-D3(BJ) against r²SCAN+rVV10": {"on_each_member's_sign": {"agree": 2, "disagree": 0}, "on_each_pair's_order": {"agree": 1, "disagree": 0}, "mean_difference": 0.165, "mean_absolute_difference_as_percent_of_the_mean_size": 18.2, "mean_absolute_difference_in_changes_between_members_as_percent_of_their_mean_size": 20.6}, "rev-vdW-DF2 against r²SCAN+rVV10": {"on_each_member's_sign": {"agree": 2, "disagree": 0}, "on_each_pair's_order": {"agree": 1, "disagree": 0}, "mean_difference": 0.135, "mean_absolute_difference_as_percent_of_the_mean_size": 14.9, "mean_absolute_difference_in_changes_between_members_as_percent_of_their_mean_size": 13.0}, "RPBE against r²SCAN+rVV10": {"on_each_member's_sign": {"agree": 1, "disagree": 1}, "on_each_pair's_order": {"agree": 1, "disagree": 0}, "mean_difference": 0.9, "mean_absolute_difference_as_percent_of_the_mean_size": 99.4, "mean_absolute_difference_in_changes_between_members_as_percent_of_their_mean_size": 19.8}}}]}